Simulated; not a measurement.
{"formula": "NbO2", "space_group": "I4_1/a", "property": "relaxed structure and ground state", "method": {"name": "AM05", "program": "VASP 6.6.1", "in_general": "The crystal is relaxed with density functional theory in VASP, a plane-wave PAW code, using AM05, a GGA functional, with spin. DFT starts from a learned potential's guess (PET-MAD or PET-OMat) where that lies near the starting structure, and from the starting structure too where the guess goes far. A few collinear magnetic orders are tried wherever a moment survives, and the relaxation keeps the starting symmetry unless such an order lowers it. All this is at 0 K, for perfectly ordered crystals, without zero-point energy, spin–orbit coupling, a Hubbard U or long-range dispersion forces. VASP gives the energies, forces and stresses, and our own optimiser moves the atoms and the cell, with the stress corrected for the finite cutoff."}, "structure": {"origin_choice": 2, "cell": {"a": 13.651, "c": 5.987}, "sites": [["Nb", "16f", 0.1128, 0.123, 0.4743], ["Nb", "16f", 0.1248, 0.3831, 0.2206], ["O", "16f", 0.0135, 0.3732, -0.0167], ["O", "16f", 0.0275, 0.3767, 0.5065], ["O", "16f", 0.1247, 0.0233, 0.7489], ["O", "16f", 0.1257, 0.0129, 0.2563]], "relaxed_in": "AM05", "starting_structure": "a measured one from the Crystallography Open Database", "before_relaxation": {"space_group": "I4_1/a", "origin_choice": 2, "cell": {"a": 13.7, "c": 5.987}, "sites": [["Nb", "16f", 0.118, 0.125, 0.483], ["Nb", "16f", 0.125, 0.383, 0.234], ["O", "16f", 0.014, 0.37, 0.001], ["O", "16f", 0.029, 0.375, 0.501], ["O", "16f", 0.124, 0.03, 0.743], ["O", "16f", 0.132, 0.016, 0.253]]}}, "values": {"volume_Å3_per_atom": 11.62, "density_g_per_cm3": 5.95, "band_gap_eV": 0.4, "least_direct_gap_eV": 0.54, "magnetic_order": "none"}, "measured": ["Measured at an unlisted temperature: a = 13.700 Å and c = 5.987 Å (Arkiv foer Kemi 19, 435, 1962; COD 1538349). The relaxed volume is 0.7% smaller. In the measured cell, the relaxed fractional coordinates put every atom within 0.12 Å of its measured place."], "notes_on_the_results": {"notes": ["Relaxed NbO₂: space group I4_1/a, 48 atoms in the primitive cell, 11.62 Å³ per atom, 5.95 g/cm³", "Neighbours: Nb1 has 6 O at 1.93 to 2.14 Å and 1 Nb at 2.68 Å [NbO₆ octahedron, uneven bonds, angles 79 to 100°]. Nb2 has 6 O at 1.92 to 2.18 Å and 1 Nb at 2.68 Å [NbO₆ octahedron, uneven bonds, angles 77 to 97°]. O1 has 3 Nb (1 at 1.99, 1 at 2.02 and 1 at 2.09 Å). O2 has 3 Nb (1 at 1.93, 1 at 2.12 and 1 at 2.17 Å). O3 has 3 Nb (1 at 1.92, 1 at 2.14 and 1 at 2.18 Å). O4 has 3 Nb (1 at 2.00, 1 at 2.05 and 1 at 2.06 Å).", "Elemental O couldn't be calculated in AM05, so there is no formation energy.", "Magnetism: no moments. No lower state came from starting with parallel or opposed spins.", "Band gap (AM05): 0.40 eV, indirect, from a point near k = (0, 0, 0.5) to Γ. The least direct gap is 0.54 eV, at a point near k = (0, 0, 0.22). Here k is in the reciprocal axes of the conventional cell."]}, "run_times": {"this_calculation": ["The learned potential PET-MAD, first guess at the structure, which DFT may not use (48 atoms): 16 s on 4 vCPUs (Intel Xeon).", "VASP, AM05 single point, 5 runs (48 atoms): from 2.7 min (24 k-points, spin-polarised, light settings) to 13 min (3×3×3 k-mesh, spin-polarised, light settings) on 32 vCPUs, summing to 33 min.", "The learned potential PET-OMat, finite-difference Hessian to precondition DFT's relaxation (48 atoms): 13 s on 4 vCPUs (Intel Xeon).", "VASP, AM05 relaxation (48 atoms, 24 k-points, 5 steps): 19 min on 32 vCPUs (Intel Xeon).", "VASP, AM05 single point with band energies (48 atoms, 45 k-points, bands at 73 k-points): 41 min on 32 vCPUs (AMD EPYC).", "Together these used 50 vCPU-hours."]}}